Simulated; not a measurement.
{"formula": "VO2F", "space_group": "Pnma", "property": "Seebeck coefficient against doping and temperature", "of": {"carriers": "electrons"}, "method": {"name": "Boltzmann equation at a constant relaxation time, on r²SCAN's bands with spin–orbit coupling and without rVV10", "program": "The DFT code and BoltzTraP2 26.3.1", "known_error": "In our only tests with gaps over 1 eV in r²SCAN, on three oxides and TiCoSb, whose gaps reach 2.2 eV, it fell short of all 14 measured coefficients, typically by a third. Our checks add no k-points between the lines that a note describes, so a value can occasionally be off by several times what they show, above all where many bands cross near an edge, as in a supercell."}, "notes": ["Each mass is that of one parabolic band with as many electrons and the same conductivity or Seebeck coefficient.", "The values without an axis are for grains of all orientations side by side.", "While one sign of carrier conducts, the coefficient depends on how the relaxation time changes with energy, and not on its length. The second set of values has scattering in proportion to the density of states, which in doped crystals missed measurements by more, nearly always falling short, and sometimes had the wrong sign.", "Doping only moves the Fermi level in the static crystal's bands, which is crude at 10²¹ per cm³. Phonon drag and polarons are left out, and whether the crystal can be so doped or so heated isn't calculated.", "The remaining notes are on the crystal's structure and ground state.", "In our tests on thirteen oxides of pentavalent V, the gap in r²SCAN was from 13% narrower than the measured one to 30% wider, and more often wider."], "caution": "Some of these results are doubtful; see the notes after them.", "values": {"net_doping_per_cm3": [1e+18, 1e+19, 1e+20, 1e+21], "seebeck_coefficient_microvolt_per_K": {"300 K": [-698, -500, -305, -133], "600 K": [-803, -605, -407, -216], "900 K": [-850, -652, -454, -257]}, "seebeck_coefficient_with_scattering_by_density_of_states_microvolt_per_K": {"300 K": [-638, -440, -244, -66], "600 K": [-735, -537, -339, -146], "900 K": [-792, -593, -395, -198]}, "seebeck_coefficient_by_axis_microvolt_per_K": {"a": {"300 K": [null, null, null, null], "600 K": [null, null, null, null], "900 K": [null, null, null, null]}, "b": {"300 K": [-703, -505, -310, -137], "600 K": [-808, -609, -412, -221], "900 K": [-854, -656, -458, -261]}, "c": {"300 K": [-692, -494, -298, -120], "600 K": [-786, -588, -390, -198], "900 K": [-833, -635, -437, -240]}}, "conductivity_over_relaxation_time_1e18_per_ohm_m_s": {"300 K": [0.0059, 0.059, 0.58, 4.9], "600 K": [0.0032, 0.032, 0.31, 2.8], "900 K": [0.0019, 0.019, 0.19, 1.8]}, "conductivity_over_relaxation_time_by_axis_1e18_per_ohm_m_s": {"a": {"300 K": [null, null, null, null], "600 K": [null, null, null, null], "900 K": [null, null, null, null]}, "b": {"300 K": [0.012, 0.12, 1.2, 10], "600 K": [0.0066, 0.066, 0.66, 5.9], "900 K": [0.0041, 0.041, 0.41, 3.8]}, "c": {"300 K": [0.0036, 0.036, 0.36, 2.9], "600 K": [0.0018, 0.018, 0.18, 1.5], "900 K": [0.001, 0.01, 0.099, 0.9]}}, "fermi_level_above_the_conduction_band_bottom_eV": {"300 K": [-0.15, -0.09, -0.03, 0.05], "600 K": [-0.37, -0.25, -0.13, -0.01], "900 K": [-0.63, -0.45, -0.27, -0.09]}, "conductivity_mass_in_electron_masses": {"300 K": [4.8, 4.8, 4.9, 5.8], "600 K": [8.8, 8.8, 8.9, 10], "900 K": [15, 15, 15, 16]}, "seebeck_mass_in_electron_masses": {"300 K": [4.9, 4.9, 4.9, 5.1], "600 K": [5.5, 5.5, 5.5, 5.5], "900 K": [5.3, 5.3, 5.3, 5.2]}, "highest_power_factor_over_relaxation_time_1e10_W_per_m_K2_s": {"300 K": 8.7, "600 K": 13, "900 K": 12}, "doping_at_that_power_factor_per_cm3": {"300 K": 7e+20, "600 K": 1e+21, "900 K": 1e+21}, "seebeck_coefficient_at_that_power_factor_microvolt_per_K": {"300 K": -155, "600 K": -216, "900 K": -257}, "gap_of_these_bands_eV": 2.75}, "structure": {"cell": {"a": 12.562, "b": 3.554, "c": 4.208}, "sites": [["V", "4c", 0.0924, 0.25, 0.1109], ["O", "4c", 0.0927, 0.25, 0.484], ["O", "4c", 0.4373, 0.25, 0.5027], ["F", "4c", 0.2253, 0.25, 0.0048]], "relaxed_in": "r²SCAN+rVV10", "starting_structure": "a calculated one from the Materials Project"}, "ground_state": {"method": "r²SCAN+rVV10", "program": "dft", "energy_above_hull_meV_per_atom": 8, "magnetic_order": "none"}, "notes_on_the_results": {"notes": ["The bands have a gap of 2.75 eV, against a gap of 2.75 eV without spin–orbit coupling.", "The sums count the calculated bands' states within 1.2 eV of the band edges, with BoltzTraP2's limit on the Fermi function's argument (fd._FD_XMAX) set to 60. For the second set, our script finds the mean squared velocity at each energy in bins of 0.005 meV, on up to eight randomly shifted k-meshes.", "BoltzTraP2 interpolated the bands from 513 k-points that symmetry leaves distinct, and misses further points near the edges by about 1 meV. The crystal's lattice planes lie up to 12.6 Å apart, so each k-point near a band edge was put on a line of 16 across the zone, at right angles to those planes. As a check, the sums were repeated with lines of half as many, and with a Fourier series that is smoother from one line to the next, each time with other random shifts. That changes the given tables of Seebeck coefficients and conductivities by 2% or less, with a coefficient's size taken as at least 86 μV/K and at most 500. Any that it changes by over 5%, or doesn't give, is null, as is an axis's coefficient wherever its conductivity is. So is any mass or power factor that rests on one, or itself changes by over 10%, or whose best doping isn't settled.", "The highest power factor is sought among the dopings of 10¹⁷ to 10²¹ per cm³ that give the coefficient the carriers' own sign, and leave the Fermi level within 0.5 eV of the gap. At 600 and 900 K it is still rising at one of those limits.", "The remaining notes are on the crystal's structure and ground state.", "Another structure of this formula, one from the Materials Project in space group Cc, lies 8 meV per atom below the crystal."]}, "run_times": {"this_property": ["r²SCAN single point, 2 runs (16 atoms): 8 s (48 k-points) and 17 s (224 k-points) on 4 vCPUs (AMD EPYC).", "r²SCAN single point with band energies (16 atoms, 48 k-points, bands at 97 k-points): 8 s on 16 vCPUs (AMD EPYC).", "r²SCAN single point with band energies, 2 runs (16 atoms, 48 k-points): 9 s (bands at 13 k-points) and 13 s (bands at 29 k-points) on 4 vCPUs (AMD EPYC).", "r²SCAN+SOC single point with band energies, 2 runs (16 atoms, 48 k-points): 29 s (bands at 56 k-points) and 47 s (bands at 93 k-points) on 16 vCPUs (Intel Xeon).", "r²SCAN+SOC single point with band energies, 2 runs (16 atoms, 48 k-points, bands at 205 k-points): 54 to 96 s each on 16 vCPUs (Intel Xeon).", "BoltzTraP2, band interpolation and Boltzmann transport, 3 runs (16 atoms, 18 bands): from 35 s (285 irreducible k-points) to 51 s (513 irreducible k-points) on 4 vCPUs (AMD EPYC), summing to 2.2 min.", "Together these used 74 vCPU-minutes."]}}